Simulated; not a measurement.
{"formula": "Y5Si3", "space_group": "I4/mcm", "property": "electron–phonon coupling and superconductivity", "method": {"name": "An attempt at harmonic phonons and their coupling to the electrons by linear response in r²SCAN, without spin–orbit coupling, and then at the isotropic Eliashberg equations, with an assumed μ* of 0.13, the conventional value (arXiv:cond-mat/9604124), which we take at the phonons' root mean square energy", "program": "dft", "known_error": "In our tests on 39 superconductors it gave 0.3 to 5.5 times the measured transition temperature, and typically 1.3 times, on 20 its λ was typically 1.5 times the value inferred from experiment, and a few metals that hardly superconduct, or don't, got transitions of up to 12 K."}, "notes": ["The DFT code relaxed the crystal again in r²SCAN, where its volume is the same. Linear response gave its harmonic phonons and their coupling to the electrons, on a mesh that stands for a supercell 14 Å wide. The electrons' smearing of 0.4 eV, with which the phonons were calculated, can hide a weak charge-density wave. For the sums over the Fermi surface, the phonons and their coupling were interpolated onto a much denser mesh.", "Spin fluctuations are left out, and if they are strong here they would lower the transition, or remove it."], "caution": "The crystal's structure or ground state is in some doubt; see the notes after the results.", "structure": {"cell": {"a": 7.552, "c": 13.634}, "sites": [["Y", "4c", 0, 0, 0], ["Y", "16l", 0.1711, 0.6711, 0.1442], ["Si", "4a", 0, 0, 0.25], ["Si", "8h", 0.375, 0.875, 0]], "relaxed_in": "r²SCAN", "starting_structure": "a calculated one from the Alexandria database"}, "values": {"electron_phonon_coupling_lambda": null, "superconducting_temperature_K": null}, "ground_state": {"method": "r²SCAN", "program": "dft", "energy_above_hull_meV_per_atom": 62, "magnetic_order": "ferromagnetic"}, "notes_on_the_results": {"notes": ["No value is given. The ground state has moments, which a run in PBEsol didn't keep, and this calculation is of the crystal without them.", "Its Fermi surface has features that are too fine for the mesh. There were 2 runs, in which the phonons' mesh, the k-points and the Fermi surface's mesh stood for supercells of the following widths. At 14, 27 and 81 Å, the Fermi surface wasn't well resolved, and λ was 0.94. At 14, 27 and 108 Å, the Fermi surface wasn't well resolved, and λ was 0.95. No larger mesh was tried, by our limits on a calculation's memory and time. The run's numbers follow all the same. They may be far off.", "Coupling: λ = 0.95, with 1.18 states per eV per atom at r²SCAN's Fermi level. The density of states is averaged over much less than 0.1 eV, and a mean over that range differs from it. The phonons that couple have a logarithmic mean of 9.4 meV and a root mean square of 15.1 meV, so λ⟨ω²⟩ = 215 meV². That product goes inversely as the mass of the atoms that move, so it weighs light atoms most, and compares the strength of scattering only between crystals of like masses. The highest phonon is 35.2 meV.", "Phonons under 11.9 meV give half of λ. By wavevector, the 43% of the zone that couples most strongly gives half. The three lowest of the 48 branches give 39%. By the atoms that move, Y gives 0.80 and Si gives 0.14.", "Transition: the isotropic Eliashberg equations give 5.4 K with an assumed repulsion of μ* = 0.13 at the phonons' root mean square energy, 6.7 K with 0.10 and 4.2 K with 0.16. McMillan's formula gives 5.9 K, and Allen and Dynes's 6.3 K.", "The anisotropic equations, which let the gap vary over the Fermi surface as it can in a clean crystal, and follow the density of states away from the Fermi level, give 5.7 K. At a quarter of that temperature, the middle 90% of the states at the Fermi level have gaps of 0.85 to 1.10 meV, a spread of 26% of their mean.", "The coupling makes the electrons 1 + λ = 1.95 times as heavy, and with that their heat capacity over the temperature is γ = 43.34 mJ/(mol K²) per formula unit. The bands alone give a plasma energy of E = 1.9 eV and a Fermi speed of v = 0.17 × 10⁶ m/s, in the mean over directions. Without defects, the London penetration depth is then ħc√(1 + λ)/E = 144 nm. Mitrović's fit gives a superconducting gap of Δ = 0.874 meV for the isotropic transition, and so a coherence length of ħv/(πΔ(1 + λ)) = 20.8 nm.", "With an eighth of the points on the mesh for the Fermi surface, λ comes out within 1%, and the transition within 0.1 K. The density of states on the mesh for the Fermi surface is 18% above the converged one, so λ is probably about as much too high. The figure that is given for the states at the Fermi level is the converged one, and not the mesh's. These numbers are from the run at 14, 27 and 108 Å. The phonons were calculated directly at none of the wavevectors that would double the primitive cell, so an instability there could be missed.", "The remaining notes are on the crystal's structure and ground state.", "The crystal lies 62 meV per atom above another structure of this formula, one from the Materials Project in space group P6_3/mcm.", "DFT often gives a metal weak moments that the real one lacks, so this one's may not be real."]}, "run_times": {"this_property": ["r²SCAN single point, 2 runs (16 atoms): 9 s (3×3×3 k-mesh) and 25 s (245 k-points) on 4 vCPUs (Intel Xeon).", "r²SCAN relaxation (16 atoms, 5×5×5 k-mesh, 4 steps): 6 s on 16 vCPUs (AMD EPYC).", "r²SCAN DFPT electron–phonon coupling with its ground state, Boltzmann resistivity and Eliashberg equations, 2 runs (16 atoms, 72 k-points, 9-point q-mesh): 38 min (4,608-point fine k- and q-mesh) and 56 min (1,944-point fine k- and q-mesh) on 60 vCPUs.", "Together these used 95 vCPU-hours."]}}